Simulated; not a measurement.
{"formula": "Li2AgPb", "space_group": "F-43m", "property": "surface energy and work function", "of": {"face": "(1 0 0)", "termination": "half a plane of LiAg, with LiPb at 1.67 Å beneath it as cut"}, "method": {"name": "r²SCAN on a slab", "program": "dft", "known_error": "In our r²SCAN tests, work functions were 0.2 eV too low on average and up to 0.7 (37 faces of 16 crystals), and five elements' mean surface energies within 21% of measurement; compounds' are untested."}, "notes": ["The surface stress is rough: in our test on one face of a metal, it went from 0.8 to 1.9 N/m with the mesh and the thickness.", "The cut leaves half of one plane on each side, and a face that ends in a whole plane can have very different values.", "The cut breaks 26.8 Li–Ag (2.90 to 3.34 Å), 17.9 Li–Pb (2.90 to 3.34 Å), 8.9 Ag–Pb (2.90 Å) and 8.9 Li–Li (2.90 Å) bonds per nm², for the two new faces together.", "The slab is bare and stoichiometric. A learned potential (PET-OMat) chose its cut and starting positions, from which r²SCAN relaxed it. A reconstruction may have been missed, and no other thickness was tried.", "The values leave out spin–orbit coupling."], "caution": "The crystal's structure or ground state is in some doubt; see the notes after the results.", "structure": {"cell": {"a": 6.69}, "sites": [["Li", "4a", 0, 0, 0], ["Li", "4c", 0.25, 0.25, 0.25], ["Ag", "4b", 0.5, 0.5, 0.5], ["Pb", "4d", 0.75, 0.75, 0.75]], "relaxed_in": "r²SCAN", "starting_structure": "a measured one from the Crystallography Open Database", "slab": {"atoms": 40, "thickness_A": 16.7, "surface_cell": {"a": 6.69, "b": 6.69, "gamma": 90.0}}}, "values": {"surface_energy_J_per_m2": 0.78, "work_function_eV": 3.41, "tensile_surface_stress_averaged_over_directions_N_per_m": 0.6, "outer_atoms_move_out_from_slab_middle_A": {"Li": -0.09, "Ag": -0.54}}, "ground_state": {"method": "r²SCAN", "program": "dft", "energy_above_hull_meV_per_atom": 0, "magnetic_order": "none"}, "notes_on_the_results": {"notes": ["Another cut of this face gives 0.79 J/m², as the mean of its two sides.", "The remaining notes are on the crystal's structure and ground state.", "Learned potentials relaxed some other structures of this formula and put them higher, and DFT didn't calculate them, so one may still be lower."]}, "run_times": {"this_property": ["The learned potential PET-OMat, first guess at the structure, which DFT may not use (4 atoms): 6 s on 4 vCPUs (Intel Xeon).", "The learned potential PET-OMat, screening and relaxations of candidate slabs, 3 runs (at most 112 atoms): from 27 s (1 face) to 1.7 min (8 faces) on 16 vCPUs (AMD EPYC), summing to 2.8 min.", "r²SCAN relaxation in a fixed cell, 5 runs (cell with vacuum): from 12 s (16 atoms, 64 k-points, 4 steps) to 71 s (32 atoms, 40 k-points, 6 steps) on 16 vCPUs (AMD EPYC), summing to 3.2 min.", "r²SCAN single point, 6 runs: from 14 s (16 atoms, 144 k-points, cell with vacuum) to 56 s (32 atoms, 84 k-points, cell with vacuum) on 16 vCPUs (AMD EPYC), summing to 4.0 min.", "r²SCAN single point, 4 runs: from 38 s (4 atoms, 2,448 k-points) to 84 s (4 atoms, 3,024 k-points) on 4 vCPUs (AMD EPYC), summing to 4.2 min.", "Together these used 2.9 vCPU-hours.", "These runs were for 5 cuts of its faces together."]}}